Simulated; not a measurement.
{"series": "Ions by the loss of Me from SnMe₄₋ₙ(OMe)ₙ, in the gas", "what_changes": "the number of Me ligands that OMe replaces, n", "about": "These values are gathered from the members' own records, and the series may have further members that aren't given here. A pair of members is compared in the methods that have both. The methods disagree on it if two put it in opposite orders, each by more than any stated margin, and it's otherwise too close to tell if one is within that margin. Signs are counted likewise. A percentage is null where the mean size is within the margin. Agreement between methods doesn't show that they're right.", "quantities": [{"quantity": "the threshold at 0 K of dissociative attachment, with the electron on what is lost, in eV", "methods_and_checks": ["A threshold is the least energy that an electron has to bring for the parts at rest, with no barrier or resonance calculated, and a negative one means that the step gives out energy. Single points in PySCF, in a triple-zeta basis with diffuse functions (quadruple zeta for CCSD(T)), on ωB97X-D3(BJ) structures, with a shared spin–orbit shift and, unless the value is vertical, zero-point energy. A member may never have been made. Each ion has the lowest form that any start reached. Other isomers weren't searched for, and may lie lower. Thresholds of attachment aren't checked against measurements."], "members": [{"member": "e⁻ + SnMe4 → SnMe3 + CH3⁻", "ωB97M-V": 2.95, "PBE0-D3(BJ)": 2.97, "r²SCAN-D4": 2.83, "B2GP-PLYP-D3(BJ)": 2.98, "CCSD(T)": 2.96}, {"member": "e⁻ + SnMe3(OMe) → SnMe2(OMe) + CH3⁻", "ωB97M-V": 2.89, "PBE0-D3(BJ)": 2.9, "r²SCAN-D4": 2.74, "B2GP-PLYP-D3(BJ)": 2.92, "CCSD(T)": 2.92}, {"member": "e⁻ + SnMe2(OMe)2 → SnMe(OMe)2 + CH3⁻", "ωB97M-V": 2.86, "PBE0-D3(BJ)": 2.85, "r²SCAN-D4": 2.68, "B2GP-PLYP-D3(BJ)": 2.88, "CCSD(T)": 2.9}, {"member": "e⁻ + SnMe(OMe)3 → Sn(OMe)3 + CH3⁻", "ωB97M-V": 2.84, "PBE0-D3(BJ)": 2.82, "r²SCAN-D4": 2.61, "B2GP-PLYP-D3(BJ)": 2.86}], "agreement": {"margin": 0.05, "all methods": {"on_each_member's_sign": {"agree": 4, "disagree": 0}, "on_each_pair's_order": {"agree": 2, "disagree": 0, "too_close_to_tell": 4}}, "PBE0-D3(BJ) against ωB97M-V": {"on_each_member's_sign": {"agree": 4, "disagree": 0}, "on_each_pair's_order": {"agree": 3, "disagree": 0, "too_close_to_tell": 3}, "mean_difference": 0.0, "mean_absolute_difference_as_percent_of_the_mean_size": 0.5, "mean_absolute_difference_in_changes_between_members_as_percent_of_their_mean_size": 38.9}, "r²SCAN-D4 against ωB97M-V": {"on_each_member's_sign": {"agree": 4, "disagree": 0}, "on_each_pair's_order": {"agree": 3, "disagree": 0, "too_close_to_tell": 3}, "mean_difference": -0.17, "mean_absolute_difference_as_percent_of_the_mean_size": 5.9, "mean_absolute_difference_in_changes_between_members_as_percent_of_their_mean_size": 100.0}, "B2GP-PLYP-D3(BJ) against ωB97M-V": {"on_each_member's_sign": {"agree": 4, "disagree": 0}, "on_each_pair's_order": {"agree": 3, "disagree": 0, "too_close_to_tell": 3}, "mean_difference": 0.025, "mean_absolute_difference_as_percent_of_the_mean_size": 0.9, "mean_absolute_difference_in_changes_between_members_as_percent_of_their_mean_size": 11.1}, "CCSD(T) against ωB97M-V": {"on_each_member's_sign": {"agree": 3, "disagree": 0}, "on_each_pair's_order": {"agree": 1, "disagree": 0, "too_close_to_tell": 2}, "mean_difference": 0.0267, "mean_absolute_difference_as_percent_of_the_mean_size": 0.9, "mean_absolute_difference_in_changes_between_members_as_percent_of_their_mean_size": 33.3}}}, {"quantity": "the threshold at 0 K of dissociative ionisation, in eV", "methods_and_checks": ["A threshold is the least energy that an electron has to bring for the parts at rest, with no barrier or resonance calculated, and a negative one means that the step gives out energy. Single points in PySCF, in a triple-zeta basis with diffuse functions (quadruple zeta for CCSD(T)), on ωB97X-D3(BJ) structures, with a shared spin–orbit shift and, unless the value is vertical, zero-point energy. A member may never have been made. Each ion has the lowest form that any start reached. Other isomers weren't searched for, and may lie lower. The check that follows covers only the members that are marked as within it. On 16 measured thresholds of dissociative ionisation (of halomethanes, three hydrides and three carbonyls), ωB97M-V is off by a mean of 0.25 eV (2.1%), which passes the limit of 3% that was set beforehand, as do its trends."], "members": [{"member": "e⁻ + SnMe4 → SnMe3⁺ + CH3 + 2 e⁻", "ωB97M-V": 9.3, "PBE0-D3(BJ)": 9.19, "r²SCAN-D4": 9.1, "B2GP-PLYP-D3(BJ)": 9.22, "CCSD(T)": 9.38}, {"member": "e⁻ + SnMe3(OMe) → SnMe2(OMe)⁺ + CH3 + 2 e⁻", "ωB97M-V": 9.46, "PBE0-D3(BJ)": 9.34, "r²SCAN-D4": 9.2, "B2GP-PLYP-D3(BJ)": 9.34, "CCSD(T)": 9.49}, {"member": "e⁻ + SnMe2(OMe)2 → SnMe(OMe)2⁺ + CH3 + 2 e⁻", "ωB97M-V": 9.92, "PBE0-D3(BJ)": 9.79, "r²SCAN-D4": 9.64, "B2GP-PLYP-D3(BJ)": 9.77, "CCSD(T)": 9.91}, {"member": "e⁻ + SnMe(OMe)3 → Sn(OMe)3⁺ + CH3 + 2 e⁻", "ωB97M-V": 10.52, "PBE0-D3(BJ)": 10.38, "r²SCAN-D4": 10.18, "B2GP-PLYP-D3(BJ)": 10.34}], "agreement": {"margin": 0.05, "all methods": {"on_each_member's_sign": {"agree": 4, "disagree": 0}, "on_each_pair's_order": {"agree": 6, "disagree": 0}}, "PBE0-D3(BJ) against ωB97M-V": {"on_each_member's_sign": {"agree": 4, "disagree": 0}, "on_each_pair's_order": {"agree": 6, "disagree": 0}, "mean_difference": -0.125, "mean_absolute_difference_as_percent_of_the_mean_size": 1.3, "mean_absolute_difference_in_changes_between_members_as_percent_of_their_mean_size": 2.4}, "r²SCAN-D4 against ωB97M-V": {"on_each_member's_sign": {"agree": 4, "disagree": 0}, "on_each_pair's_order": {"agree": 6, "disagree": 0}, "mean_difference": -0.27, "mean_absolute_difference_as_percent_of_the_mean_size": 2.8, "mean_absolute_difference_in_changes_between_members_as_percent_of_their_mean_size": 10.7}, "B2GP-PLYP-D3(BJ) against ωB97M-V": {"on_each_member's_sign": {"agree": 4, "disagree": 0}, "on_each_pair's_order": {"agree": 6, "disagree": 0}, "mean_difference": -0.133, "mean_absolute_difference_as_percent_of_the_mean_size": 1.4, "mean_absolute_difference_in_changes_between_members_as_percent_of_their_mean_size": 8.0}, "CCSD(T) against ωB97M-V": {"on_each_member's_sign": {"agree": 3, "disagree": 0}, "on_each_pair's_order": {"agree": 3, "disagree": 0}, "mean_difference": 0.0333, "mean_absolute_difference_as_percent_of_the_mean_size": 0.4, "mean_absolute_difference_in_changes_between_members_as_percent_of_their_mean_size": 14.5}}}, {"quantity": "the threshold at 0 K of dissociative attachment, with the electron on what remains, in eV", "methods_and_checks": ["A threshold is the least energy that an electron has to bring for the parts at rest, with no barrier or resonance calculated, and a negative one means that the step gives out energy. Single points in PySCF, in a triple-zeta basis with diffuse functions (quadruple zeta for CCSD(T)), on ωB97X-D3(BJ) structures, with a shared spin–orbit shift and, unless the value is vertical, zero-point energy. A member may never have been made. Each ion has the lowest form that any start reached. Other isomers weren't searched for, and may lie lower. Thresholds of attachment aren't checked against measurements."], "members": [{"member": "e⁻ + SnMe4 → SnMe3⁻ + CH3", "ωB97M-V": 1.44, "PBE0-D3(BJ)": 1.42, "r²SCAN-D4": 1.19, "B2GP-PLYP-D3(BJ)": 1.37, "CCSD(T)": 1.39}, {"member": "e⁻ + SnMe3(OMe) → SnMe2(OMe)⁻ + CH3", "ωB97M-V": 1.0, "PBE0-D3(BJ)": 0.99, "r²SCAN-D4": 0.77, "B2GP-PLYP-D3(BJ)": 0.94, "CCSD(T)": 0.97}, {"member": "e⁻ + SnMe2(OMe)2 → SnMe(OMe)2⁻ + CH3", "ωB97M-V": 0.46, "PBE0-D3(BJ)": 0.46, "r²SCAN-D4": 0.24, "B2GP-PLYP-D3(BJ)": 0.41, "CCSD(T)": 0.46}, {"member": "e⁻ + SnMe(OMe)3 → Sn(OMe)3⁻ + CH3", "ωB97M-V": -0.23, "PBE0-D3(BJ)": -0.22, "r²SCAN-D4": -0.43, "B2GP-PLYP-D3(BJ)": -0.27}], "agreement": {"margin": 0.05, "all methods": {"on_each_member's_sign": {"agree": 4, "disagree": 0}, "on_each_pair's_order": {"agree": 6, "disagree": 0}}, "PBE0-D3(BJ) against ωB97M-V": {"on_each_member's_sign": {"agree": 4, "disagree": 0}, "on_each_pair's_order": {"agree": 6, "disagree": 0}, "mean_difference": -0.005, "mean_absolute_difference_as_percent_of_the_mean_size": 1.3, "mean_absolute_difference_in_changes_between_members_as_percent_of_their_mean_size": 1.8}, "r²SCAN-D4 against ωB97M-V": {"on_each_member's_sign": {"agree": 4, "disagree": 0}, "on_each_pair's_order": {"agree": 6, "disagree": 0}, "mean_difference": -0.225, "mean_absolute_difference_as_percent_of_the_mean_size": 28.8, "mean_absolute_difference_in_changes_between_members_as_percent_of_their_mean_size": 2.9}, "B2GP-PLYP-D3(BJ) against ωB97M-V": {"on_each_member's_sign": {"agree": 4, "disagree": 0}, "on_each_pair's_order": {"agree": 6, "disagree": 0}, "mean_difference": -0.055, "mean_absolute_difference_as_percent_of_the_mean_size": 7.0, "mean_absolute_difference_in_changes_between_members_as_percent_of_their_mean_size": 1.8}, "CCSD(T) against ωB97M-V": {"on_each_member's_sign": {"agree": 3, "disagree": 0}, "on_each_pair's_order": {"agree": 3, "disagree": 0}, "mean_difference": -0.0267, "mean_absolute_difference_as_percent_of_the_mean_size": 2.8, "mean_absolute_difference_in_changes_between_members_as_percent_of_their_mean_size": 5.1}}}]}